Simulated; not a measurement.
{"material": "amorphous Ta₄₀W₄₀Si₂₀", "nominal_atomic_percent": {"Si": 20, "Ta": 40, "W": 40}, "how_its_cells_were_made": "The learned potential PET-MAD-S 1.6 cooled 6 melts of about 100 atoms (starting temperature 3300 to 3700 K) at 37 to 40 K/ps, with its pressure corrected to DFT's, to 45% of their starting temperature, and then to 300 K in a few ps. VASP, in r²SCAN at one k-point, without spin, then relaxed each glass's atoms and volume at 0 K. So fast a quench leaves more disorder than a real glass has, and the composition may really crystallise or unmix.", "cell": "Number 3 of 6. One cell's values scatter about the glass's.", "atoms_in_the_cell": {"Si": 20, "Ta": 40, "W": 40}, "structure": {"method": "A learned potential's quench, relaxed in r²SCAN by VASP.", "cubic_cell_side_angstrom": 11.815, "positions_angstrom": {"Si": [[7.43, 5.16, 7.13], [6.09, 11.01, 9.47], [0.09, 3.31, 10.91], [6.21, 0.46, 11.59], [10.85, 9.37, 0.36], [10.54, 5.65, 11.37], [4.56, 3.47, 8.98], [1.89, 7.78, 9.43], [8.78, 3.46, 5.52], [9.17, 7.19, 2.81], [6.88, 10.66, 4.65], [6.6, 7.35, 10.78], [1.83, 3.5, 6.95], [0.81, 3.63, 4.18], [3.67, 8.85, 1.12], [10.01, 2.97, 1.83], [9.77, 7.61, 8.13], [4.79, 2.44, 3.79], [6.34, 7.62, 3.95], [1.78, 7.79, 5.33]], "Ta": [[11.15, 3.07, 6.58], [8.49, 0.59, 9.68], [8.27, 9.26, 9.72], [8.02, 5.77, 4.63], [4.14, 1.22, 10.09], [8.65, 8.55, 5.08], [7.61, 9.46, 2.55], [9.44, 11.12, 4.96], [5.47, 5.04, 3.13], [2.85, 5.51, 8.3], [11.57, 7.07, 1.47], [7.42, 7.71, 7.33], [2.88, 6.36, 1.26], [11.08, 7.24, 4.53], [5.67, 5.7, 8.98], [6.3, 5.04, 0.25], [8.72, 3.31, 8.3], [5.31, 6.24, 6.08], [8.73, 7.72, 0.36], [1.42, 5.99, 3.42], [3.79, 7.61, 3.79], [2.09, 1.61, 4.97], [3.57, 9.78, 10.12], [5.24, 9.12, 5.85], [5.05, 2.4, 1.11], [6.29, 1.41, 7.92], [10.03, 10.24, 7.77], [10.42, 9.49, 2.8], [8.64, 10.94, 0.35], [6.63, 2.97, 10.37], [4.8, 0.25, 5.26], [2.04, 3.03, 9.42], [4.12, 11.07, 7.74], [3.26, 4.58, 5.0], [11.17, 1.47, 8.96], [6.04, 9.64, 0.07], [11.37, 4.87, 8.87], [11.18, 7.83, 10.16], [8.5, 5.86, 9.71], [3.09, 0.44, 2.79]], "W": [[7.24, 10.72, 7.22], [7.95, 1.97, 0.69], [9.51, 0.46, 2.42], [0.65, 5.45, 6.07], [1.64, 0.07, 10.26], [11.74, 0.19, 6.35], [5.56, 8.64, 8.77], [2.8, 3.46, 2.49], [0.36, 11.49, 3.76], [11.75, 9.56, 5.53], [3.3, 8.14, 7.4], [1.31, 5.82, 10.89], [3.73, 4.24, 11.24], [5.77, 7.37, 1.53], [4.07, 2.48, 6.82], [9.43, 3.42, 10.88], [7.66, 3.17, 3.06], [4.04, 7.09, 10.84], [10.96, 10.85, 10.27], [0.33, 7.64, 7.42], [1.53, 8.95, 2.93], [6.39, 0.28, 2.39], [3.82, 11.39, 0.55], [0.76, 11.31, 1.1], [0.5, 4.37, 1.3], [0.43, 1.84, 2.37], [9.84, 5.62, 6.66], [2.58, 10.33, 5.29], [6.16, 3.54, 5.68], [1.49, 8.93, 11.67], [1.15, 10.09, 8.41], [10.42, 4.69, 3.75], [1.97, 0.92, 7.68], [4.89, 9.97, 3.06], [2.17, 1.92, 0.33], [10.71, 1.19, 0.02], [7.45, 1.28, 4.93], [9.16, 1.13, 6.92], [10.45, 1.87, 4.37], [8.79, 5.15, 1.39]]}}, "density": {"method": "The volume that VASP's r²SCAN gave after the learned potential's quench.", "known_error": "Against 31 measured amorphous metals it was 3% high on average, and its root-mean-square error in a change was 9%.", "g_per_cm3": 15.3}, "resistivity": {"method": "Calculated by the Kubo–Greenwood formula, in r²SCAN without spin, by our plane-wave PAW DFT code, at 500 eV on a shifted 3×3×3 mesh. The formula's delta function is broadened to a half-width of 0.1 eV at 1/e of its height. The conductivity is averaged over the axes. The structure is VASP's relaxed one, with no thermal motion, so the temperature enters only by the Fermi function. Spin–orbit coupling, localisation beyond the cell, and a real sample's impurities, voids and surfaces are left out.", "known_error": "It narrowly missed our bar on 93 measured amorphous metals with under 40% of Mn, Fe and Co. It was about 10% low on average, and the root-mean-square error of the logarithm was 26% (32% among films), against 53% for one constant. By a split made afterwards, the 71 that are based on transition metals give 21% against 28%, with 83% of clearly different pairs in the right order, where our bar is 85%. All ten that measure over 300 µΩ cm came out at 0.4 to 0.7 of that. Only one of the 93 held nitrogen, and none was a boride or phosphide of an early transition metal.", "cautions": ["Some of these results are doubtful; see the notes after them."], "at_300_k_microohm_cm": 185.0, "at_other_broadenings_microohm_cm": {"0.05 eV": 194.0, "0.2 eV": 177.0, "0.4 eV": 164.0}, "notes_on_the_results": {"cautions": ["In this cell, the program found no broadening at which the conductivity is level at 300 K.", "Among the checked alloys that were calculated at 100 to 200 µΩ cm, one constant did as well as this method (22%), so a small difference from another such alloy may not be real."]}}, "density_of_states": {"method": "Our sums over the same levels, in r²SCAN without spin, by our plane-wave PAW DFT code, each broadened by exp(−x²/s²) with s = 0.15 eV, and counting both spins.", "known_error": "It wasn't checked against measurements. A measured Sommerfeld coefficient is larger than the bare one, by the electrons' coupling to vibrations and spins.", "at_the_fermi_level_per_ev_and_atom": 0.56}, "run_times": ["r²SCAN ground state and Kubo–Greenwood sums in our DFT code (100 atoms): 254 s on 16 vCPUs (AMD EPYC)."]}